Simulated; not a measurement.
{"formula": "KSi2P3", "space_group": "C2/c", "property": "relaxed structure and ground state", "method": {"name": "r²SCAN+D4", "program": "dft", "in_general": "The crystal is relaxed with density functional theory in a plane-wave PAW code, using r²SCAN+D4, with spin. That is r²SCAN, a meta-GGA functional, with the D4 correction for dispersion forces. DFT starts from a learned potential's guess (PET-MAD or PET-OMat) where that lies near the starting structure, and from the starting structure too where the guess goes far. A few collinear magnetic orders are tried wherever a moment survives, and the relaxation keeps the starting symmetry unless such an order lowers it. All this is at 0 K, for perfectly ordered crystals, without zero-point energy, spin–orbit coupling or a Hubbard U. D4 adds an attraction between pairs of atoms, whose strength goes by their elements, their numbers of neighbours and their estimated charges, and a term for triples. For many elements the pairs' strength can change abruptly with the number of neighbours, which put steps of up to 40 meV per atom in the energies of their measured crystals as we scaled the cells. Such steps turned up with Be, Na, Mg, K, Ca, Cr, Mn, Fe, Co, Ni, Rb, Sr, Tc, Ru, Pd, In, Sn, Cs, Ba, Eu, Re, Os, Tl and Pb, though seldom with some of them. Smaller ones, of up to about 7 meV per atom, also turned up with some of the other elements, most often Mo and W."}, "notes": ["The dispersion term of r²SCAN+D4 can change abruptly with an atom's number of neighbours. As we scaled measured crystals' cells, this put steps of up to 12 meV per atom in the energies of some with K. We didn't check this crystal or its elements' references for such a step. One could make its cell and energy wrong."], "structure": {"cell": {"a": 10.133, "b": 10.131, "c": 21.022, "beta": 96.92}, "sites": [["K", "8f", 0.0795, 0.188, 0.0681], ["K", "8f", 0.1705, 0.4369, 0.4318], ["Si", "4e", 0, 0.0609, 0.25], ["Si", "4e", 0, 0.5642, 0.25], ["Si", "8f", 0.0312, 0.1875, 0.8744], ["Si", "8f", 0.219, 0.4375, 0.6259], ["Si", "8f", 0.2482, 0.1875, 0.75], ["P", "8f", 0.0781, 0.313, 0.5628], ["P", "8f", 0.1015, 0.4303, 0.1846], ["P", "8f", 0.1158, 0.055, 0.6835], ["P", "8f", 0.1342, 0.1947, 0.3155], ["P", "8f", 0.1491, 0.3199, 0.8165], ["P", "8f", 0.1719, 0.0621, 0.9373]], "relaxed_in": "r²SCAN+D4", "starting_structure": "a measured one from the Crystallography Open Database", "before_relaxation": {"space_group": "C2/c", "cell": {"a": 10.133, "b": 10.138, "c": 21.118, "beta": 96.88}, "sites": [["K", "8f", 0.079, 0.1879, 0.067], ["K", "8f", 0.1706, 0.4373, 0.433], ["Si", "4e", 0, 0.061, 0.25], ["Si", "4e", 0, 0.564, 0.25], ["Si", "8f", 0.031, 0.1875, 0.8736], ["Si", "8f", 0.2192, 0.4375, 0.6266], ["Si", "8f", 0.2484, 0.1877, 0.75], ["P", "8f", 0.0787, 0.3125, 0.5639], ["P", "8f", 0.1013, 0.4301, 0.1847], ["P", "8f", 0.1156, 0.0556, 0.6838], ["P", "8f", 0.134, 0.1953, 0.3153], ["P", "8f", 0.1488, 0.3195, 0.8164], ["P", "8f", 0.1718, 0.0623, 0.9361]]}}, "values": {"volume_Å3_per_atom": 22.31, "density_g_per_cm3": 2.33, "formation_energy_eV_per_atom": -0.434, "band_gap_eV": 1.23, "least_direct_gap_eV": 1.32, "magnetic_order": "none"}, "measured": ["Measured at an unlisted temperature: a = 10.133 Å, b = 10.138 Å, c = 21.118 Å and β = 96.88° (Feng et al., Journal of Solid State Chemistry, 2013; COD 1562574). The relaxed volume is 0.5% smaller. In the measured cell, the relaxed fractional coordinates put every atom within 0.03 Å of its measured place."], "notes_on_the_results": {"notes": ["Relaxed KSi₂P₃: space group C2/c, 48 atoms in the primitive cell, 22.31 Å³ per atom, 2.33 g/cm³", "Neighbours: K1 and K2 have 8 P at 3.27 to 3.59 Å and 2 K at 3.57 to 3.59 Å. Si1, Si2, Si4 and Si5 have 4 P at 2.22 to 2.27 Å [SiP₄ tetrahedron, angles 105 to 117°]. Si3 has 4 P (2 at 2.22 and 2 at 2.25 Å) [SiP₄ tetrahedron, angles 108 to 115°]. P1 and P6 have 2 Si at 2.22 Å (107 to 108° apart) and 4 K at 3.27 to 3.59 Å. P2, P3, P4 and P5 have 3 Si at 2.25 to 2.27 Å and 2 K at 3.44 to 3.46 Å. The shortest Si–Si distance is 3.56 Å.", "Formation energy: −0.434 eV per atom, from bcc K (space group Im-3m), Si (space group Fd-3m) and black P (space group Cmce; measured enthalpies usually start from red P or else from white P, which lies higher).", "Magnetism: no moments survive from a start with parallel spins.", "Band gap (r²SCAN+D4): 1.23 eV, indirect, from a point near k = (0.23, 0.25, −0.46) to Γ. At their nearest, the two edges' k-points lie 0.24 Å⁻¹ apart. The least direct gap is 1.32 eV, at Γ. Here k is in the reciprocal axes of the conventional cell."]}, "run_times": {"this_calculation": ["The learned potential PET-MAD, first guess at the structure, which DFT may not use (48 atoms): 13 s on 4 vCPUs (AMD EPYC).", "r²SCAN+D4 single point, 2 runs (48 atoms): 13 s (48 k-points) and 14 s (15 k-points, spin-polarised) on 16 vCPUs (AMD EPYC).", "r²SCAN+D4 relaxation (48 atoms, 15 k-points, 6 steps): 30 s on 16 vCPUs (Intel Xeon).", "r²SCAN+D4 single point with band energies, 3 runs (48 atoms, 15 k-points): from 21 s (bands at 10 k-points) to 87 s (bands at 35 k-points) on 16 vCPUs, summing to 2.2 min.", "Together these used 51 vCPU-minutes."]}}